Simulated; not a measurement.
{"formula": "V(PO4)(OH)", "space_group": "C2/c", "property": "magnetic ground state among collinear orders", "method": {"name": "r²SCAN+U (U = 1 eV on V)", "program": "dft", "known_error": "On oxides and halides with a U in our tests, it told rightly whether a magnet has a net moment or is an antiferromagnet in 158 of 184, missed measured ordered moments by 0.3 μB on average, and gave an order to 10 of 11 that really have none. Its competing phases and elements may have used any of our builds. Put on one zero, their energies agreed within 0.13 meV per atom in nine of ten, but about one magnetic run in fifty ended in another state."}, "notes": ["The moments are spins alone, and a site's is that within a sphere whose radius is about 0.4 of its atom's shortest bond.", "A U can give moments to a compound with one d electron that really has none, as it does the metal SrVO₃, and VO₂, whose ions really pair."], "caution": "Some of these results are doubtful; see the notes after them.", "structure": {"cell": {"a": 7.215, "b": 7.187, "c": 7.195, "beta": 118.56}, "sites": [["V", "4c", 0.25, 0.25, 0], ["H", "4e", 0, 0.5208, 0.25], ["P", "4e", 0, 0.1229, 0.25], ["O", "4e", 0, 0.6562, 0.25], ["O", "8f", 0.1005, 0.2539, 0.1539], ["O", "8f", 0.1706, 0.0048, 0.4243]], "relaxed_in": "r²SCAN+U (U = 1 eV on V)", "starting_structure": "a calculated one from the Open Quantum Materials Database"}, "values": {"magnetic_order": "ferromagnetic", "kind_of_order_is_decided_in_this_method": false, "net_moment_μB_per_formula_unit": 1.0, "magnetisation_T": 0.14, "site_moments_μB": {"V": 0.83}, "list_of_orders": [{"order": "parallel spins", "energy_meV_per_magnetic_atom": 0}, {"order": "spins opposed in none of the V–V pairs at 3.68 Å and half at 5.09 Å", "energy_meV_per_magnetic_atom": 0.3}, {"order": "spins opposed in none of the V–V pairs at 3.68 Å and all at 5.09 Å", "energy_meV_per_magnetic_atom": 0.7}, {"order": "spins opposed in half of the V–V pairs at 3.68 Å and 1/4 at 5.09 Å", "energy_meV_per_magnetic_atom": 1.6}, {"order": "spins opposed in all of the V–V pairs at 3.68 Å and half at 5.09 Å", "energy_meV_per_magnetic_atom": 2.8}]}, "ground_state": {"method": "r²SCAN+U", "program": "dft", "energy_above_hull_meV_per_atom": 0}, "notes_on_the_results": {"notes": ["By their coarse meshes of k-points, the list's energies can be several meV off.", "The crystal's relaxation began in space group P-1 with 16 atoms in the primitive cell, and ended within 0.03 Å of the higher symmetry of space group C2/c.", "The magnetic order is undecided, since the lowest states are too close to rank with confidence. One of them has opposed spins and no net moment, and the values are for another.", "This is the lowest state found from 16 collinear starts. The list's distances and energies, per V, are from rougher runs with fewer k-points, on the structure relaxed from parallel spins. With the two compared states relaxed and with the full k-points, the best other state lies 0.3 meV per V higher. The gap depends on the order: in r²SCAN+U and on the same k-points, another state, with opposed spins and no net moment, has a gap that is 0.08 eV wider. In the rougher runs, an opposed order at +2.9 meV per V has a gap in r²SCAN+U that is 0.29 eV wider than parallel spins'. The list leaves out further states, from +1.7 up.", "The electrons with a U may settle in several states, and this is the lowest that a search found in this cell."]}}